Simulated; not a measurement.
{"reaction": "MoOF3 + H2 → Mo(O)HF2 + HF", "what": "Exchange of F in trifluorooxomolybdenum with H2, in the gas", "about": "Each species is calculated as one uncharged molecule in vacuum, in its lowest form found, whatever its form in a real solid, liquid or vapour. Molecules are chosen to fill series, and some have never been made.", "series": ["Exchange of X in Mo(O)X3 with H2, in the gas", "Exchange of F in MoOF3 with a co-reactant, in the gas"], "method": {"program": "The DFT code, in Gaussian basis sets, with all electrons and scalar relativity (X2C).", "structures": "Shapes, conformers and spins were searched with the learned potential OrbMol-v2. The lowest few of each spin were then relaxed in PBE0-D3(BJ), which also gave the harmonic vibrations. That used x2c-TZVPPall on C and H, and the energies' basis on other atoms.", "energies": "Single points on those structures, each with a search for lower electronic states, in x2c-TZVPPall (quadruple zeta from K on) with added diffuse functions, and with no counterpoise correction. Open shells are unrestricted, and so is a singlet where that lowers it. Each species has the spin that is lowest in ωB97M-V, which is the main method. ωB97M(2) is a double hybrid. Its second-order term can fail badly for a partly filled d shell, above all in the first row.", "CCSD(T)": "On restricted Hartree–Fock orbitals, in x2c-TZVPPall, plus MP2's change on going to x2c-QZVPPall with added diffuse functions. Hf to Hg instead have cc-pwCVTZ-PP and cc-pwCVQZ-PP, with core potentials. The valence is correlated, with any shells just under it, and the rest is frozen. It isn't extrapolated to a complete basis.", "thermal_terms": "An ideal gas at 1 bar, of rigid rotors with PBE0-D3(BJ)'s unscaled harmonic vibrations. The entropy of modes under about 100 cm⁻¹ is damped by Grimme's formula. Only one conformer counts, so entropies and free energies of floppy molecules are rough. All the methods share these terms, and the spin–orbit shift.", "charges_and_bond_orders": "Intrinsic charges and spin populations come from the DFT code's own form of intrinsic atomic orbitals, and bond orders are Wiberg–Mayer indices in similar orbitals.", "spin_orbit_coupling": "Its shift is that of self-consistent two-component PBE0, in a triple-zeta basis with spin–orbit core potentials on heavy atoms. A light degenerate radical has its first-order lowering instead, and a free F, Cl or Br atom has its hydride's shift plus that lowering (an atom's from the DFT code's built-in PBE atom)."}, "check_against_measurements": "This reaction counts as unchecked, as the check had too few cases like it. On 30 measured exchange enthalpies (nearly all the mean, per ligand, of replacing all of a centre's halides, methyls or hydrides with HF or water), ωB97M-V is off by a mean of 5 kJ/mol (11%), and passes the marks that were set beforehand.", "check_of_the_search": "Of 139 random reactions that were searched again, with 2.5 times the effort and other random starts, 0 of 263 species and 2 of 32 saddles came out over 4 kJ/mol lower. The largest fall in a barrier was 41 kJ/mol (13%). The reaction enthalpies moved by a mean of 0.1 kJ/mol (0.04%). That leaves out 1 whose repeat hadn't ended.", "products_less_reactants": {"enthalpy_at_298_K_kJ_per_mol": {"ωB97M-V": 65.4, "PBE0-D3(BJ)": 61.9, "r²SCAN-D4": 82.5, "ωB97M(2)": 68.5, "CCSD(T)": 53.8}, "agreement": "The 5 values agree on its sign. They span 29 kJ/mol, or 44% of ωB97M-V's.", "its_parts_kJ_per_mol": {"ωB97M-V electronic energy": 56.8, "spin–orbit shift": 0.2, "PBE0-D3(BJ) zero-point energy": 11.5, "heating to 298 K": -3.0}, "PBE0-D3(BJ)_entropy_at_298_K_J_per_mol_K": 15, "ωB97M-V_Gibbs_energy_at_1_bar_kJ_per_mol": {"298 K": 61, "500 K": 57, "700 K": 54}, "D3(BJ)_dispersion's_part_of_PBE0's_value_kJ_per_mol": 0.4}, "barrier": {"path": "One step, in the reactant's spin, in which one molecule of the co-reactant binds to the centre, and passes a hydrogen to the leaving ligand's donor atom. No other mechanism was searched, and one may be faster.", "search": "It's the lowest found in 16 tries with the learned potential OrbMol-v2, refined in PBE0-D3(BJ). It was followed downhill to both sides in PBE0-D3(BJ) too.", "check_against_measurements": "This kind of step is unchecked, as the check had no such case. A check on 9 measured activation energies (of β-hydride elimination from alkyls of B, Al and Ga, and of the decay of SiH4, Si2H6 and GeH4) missed its marks, as only 5 gave a saddle in PBE0. With ωB97M-V added for such saddles, 9 of the same cases give one, and ωB97M-V is off by a mean of 10 kJ/mol (6.3%), and most on Si2H6, whose saddle lies under its products. Its changes between like molecules are 83% off, and too few are clear for a verdict.", "from_the_separate_reactants_to_the_saddle_without_tunnelling": {"enthalpy_at_298_K_kJ_per_mol": {"ωB97M-V": 92.6, "PBE0-D3(BJ)": 82.2, "r²SCAN-D4": 84.2, "ωB97M(2)": 93.1, "CCSD(T)": 91.3}, "agreement": "The 5 values agree on its sign. They span 11 kJ/mol, or 12% of ωB97M-V's.", "its_parts_kJ_per_mol": {"ωB97M-V electronic energy": 89.0, "spin–orbit shift": 0.2, "PBE0-D3(BJ) zero-point energy": 12.1, "heating to 298 K": -8.7}, "PBE0-D3(BJ)_entropy_at_298_K_J_per_mol_K": -128, "ωB97M-V_Gibbs_energy_at_1_bar_kJ_per_mol": {"298 K": 131, "500 K": 157, "700 K": 183}, "D3(BJ)_dispersion's_part_of_PBE0's_value_kJ_per_mol": -3.6}, "saddle_in_PBE0-D3(BJ)": {"imaginary_wavenumber_cm⁻¹": 905, "breaking": [{"bond": "H–H", "length_Å": 1.076, "order": 0.37}, {"bond": "Mo–F", "length_Å": 2.103, "order": 0.35}], "forming": [{"bond": "F–H", "length_Å": 1.141, "order": 0.37}, {"bond": "Mo–H", "length_Å": 1.851, "order": 0.42}], "moving_hydrogen's_intrinsic_charge_e": 0.33, "centre's_intrinsic_charge_e": 1.76, "atoms_Å": "Mo 0.000 0.000 0.000; O 0.321 1.333 -0.892; F -0.758 0.504 1.896; F 1.447 -0.722 0.916; F -0.025 -1.438 -1.177; H -1.836 -0.152 0.180; H -1.579 0.219 1.156"}}, "rates": {"method": "Transition-state theory for this one path, with no tunnelling or recrossing, for a free precursor molecule in 100 Pa of the co-reactant. It's capped where the step or its reverse would outrun the collisions of hard spheres 5 Å across. It's the forward rate alone, in the high-pressure limit, so a small molecule at a reactor's pressure can be far slower, and a surface far faster. The rates aren't checked against measurements, and an error of 10 kJ/mol changes one 8-fold at 300 °C. The methods share their entropies, whose error can be tenfold too, and isn't in the spread.", "200 °C": {"log10_of_the_rate_per_s": {"ωB97M-V": -6.9, "PBE0-D3(BJ)": -5.8, "r²SCAN-D4": -6.0, "ωB97M(2)": -7.0, "CCSD(T)": -6.8}, "spread_across_methods_in_powers_of_ten": 1.2, "in_ωB97M-V": {"set_by": "the saddle", "ΔH_kJ_per_mol": 90, "log10_of_the_prefactor_of_exp(−ΔH/RT)_per_s": 3.0}}, "300 °C": {"log10_of_the_rate_per_s": {"ωB97M-V": -5.1, "PBE0-D3(BJ)": -4.1, "r²SCAN-D4": -4.3, "ωB97M(2)": -5.1, "CCSD(T)": -5.0}, "spread_across_methods_in_powers_of_ten": 1.0, "in_ωB97M-V": {"set_by": "the saddle", "ΔH_kJ_per_mol": 89, "log10_of_the_prefactor_of_exp(−ΔH/RT)_per_s": 3.0}}, "400 °C": {"log10_of_the_rate_per_s": {"ωB97M-V": -3.8, "PBE0-D3(BJ)": -3.0, "r²SCAN-D4": -3.1, "ωB97M(2)": -3.8, "CCSD(T)": -3.7}, "spread_across_methods_in_powers_of_ten": 0.8, "in_ωB97M-V": {"set_by": "the saddle", "ΔH_kJ_per_mol": 88, "log10_of_the_prefactor_of_exp(−ΔH/RT)_per_s": 3.0}}}, "species": [{"species": "MoOF3", "name": "trifluorooxomolybdenum", "formula": "F3MoO", "spin": "doublet", "⟨S²⟩_in_ωB97M-V": 0.753, "starts_relaxed": {"by the learned potential": 16, "by DFT, until clearly higher": 5}, "in_PBE0-D3(BJ)": {"bonds_to_the_centre": [{"ligand": "O", "count": 1, "distances_Å": {"Mo–O": 1.646}, "bond_order": 2.01, "relaxed_force_constant_N_per_m": 929, "ligand's_intrinsic_charge_e": -0.47}, {"ligand": "F", "count": 3, "distances_Å": {"Mo–F": 1.85}, "bond_order": 0.72, "relaxed_force_constant_N_per_m": 432, "ligand's_intrinsic_charge_e": -0.5}], "angles_degrees": {"F–Mo–F": [95, 110], "F–Mo–O": [108, 123]}, "centre's_charge_e": {"intrinsic": 1.93, "Bader": 2.64}, "centre's_intrinsic_spin_population": 0.89, "dipole_moment_D": 1.33, "highest_filled_level_eV": -7.37, "orbital_gap_eV": 3.67, "zero_point_energy_kJ_per_mol": 23.8, "entropy_at_298_K_J_per_mol_K": 349, "strongest_harmonic_infrared_bands_[cm⁻¹,km/mol]": [[208, 13], [280, 10], [688, 273], [719, 144], [1083, 181]], "atoms_Å": "Mo 0.000 0.000 0.000; O -0.029 1.241 -1.081; F -0.844 0.083 1.644; F 1.765 -0.510 0.231; F -0.511 -1.547 -0.880"}}, {"species": "H2", "name": "hydrogen", "formula": "H2", "smiles": "[H][H]", "spin": "singlet"}, {"species": "Mo(O)HF2", "name": "difluorohydridooxomolybdenum", "formula": "HF2MoO", "spin": "doublet", "⟨S²⟩_in_ωB97M-V": 0.755, "starts_relaxed": {"by the learned potential": 16, "by DFT, until clearly higher": 5}, "in_PBE0-D3(BJ)": {"bonds_to_the_centre": [{"ligand": "O", "count": 1, "distances_Å": {"Mo–O": 1.645}, "bond_order": 2.05, "relaxed_force_constant_N_per_m": 934, "ligand's_intrinsic_charge_e": -0.46}, {"ligand": "H", "count": 1, "distances_Å": {"Mo–H": 1.669}, "bond_order": 0.88, "relaxed_force_constant_N_per_m": 238, "ligand's_intrinsic_charge_e": -0.13}, {"ligand": "F", "count": 2, "distances_Å": {"Mo–F": 1.858}, "bond_order": 0.72, "relaxed_force_constant_N_per_m": 429, "ligand's_intrinsic_charge_e": -0.51}], "angles_degrees": {"F–Mo–F": [114], "F–Mo–H": [100], "F–Mo–O": [120], "H–Mo–O": [96]}, "centre's_charge_e": {"intrinsic": 1.6, "Bader": 2.32}, "centre's_intrinsic_spin_population": 0.99, "dipole_moment_D": 0.33, "highest_filled_level_eV": -7.59, "orbital_gap_eV": 4.29, "zero_point_energy_kJ_per_mol": 36.8, "entropy_at_298_K_J_per_mol_K": 321, "strongest_harmonic_infrared_bands_[cm⁻¹,km/mol]": [[667, 50], [683, 197], [716, 50], [1086, 172], [2021, 59]], "atoms_Å": "Mo 0.000 0.000 0.000; O 0.850 -1.073 -0.913; H 0.960 1.318 -0.354; F 0.174 -0.018 1.850; F -1.637 0.637 -0.606"}}, {"species": "HF", "name": "hydrogen fluoride", "formula": "HF", "smiles": "F", "spin": "singlet"}], "run_times": ["search over shapes, conformers and spins, with the learned potential OrbMol-v2, 4 runs (2 to 5 atoms): 10 to 19 s each on 4 vCPUs (AMD EPYC).", "PBE0-D3(BJ) relaxations and vibrations, in the DFT code, 4 runs (2 to 5 atoms): 3 to 855 s each on 4 vCPUs (AMD EPYC).", "single points in four functionals, with PBE0's charges and bond orders, in the DFT code, 5 runs (2 to 7 atoms): 9 to 82 s each on 4 vCPUs (AMD EPYC).", "PBE0 single points without and with spin–orbit coupling, in the DFT code, 5 runs (2 to 7 atoms): 3 to 43 s each on 4 vCPUs (AMD EPYC).", "CCSD(T) in a triple-zeta basis, and MP2 in a quadruple-zeta one, in the DFT code, 3 runs (5 to 7 atoms): 73 to 273 s each on 8 vCPUs (AMD EPYC).", "CCSD(T) in a triple-zeta basis, and MP2 in a quadruple-zeta one, in the DFT code, 2 runs (2 atoms): 3 s each on 4 vCPUs (AMD EPYC).", "search for the saddle point, with the learned potential OrbMol-v2 (7 atoms): 85 s on 4 vCPUs (AMD EPYC).", "PBE0-D3(BJ) saddle search and vibrations, in the DFT code (7 atoms): 589 s on 4 vCPUs (AMD EPYC)."]}